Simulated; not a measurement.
{"formula": "WNi15Al4", "space_group": "P4/mmm", "property": "plasma frequency and Fermi velocity", "method": {"name": "r²SCAN", "program": "The DFT code and BoltzTraP2 26.3.1", "known_error": "In our tests on 28 metals, its plasma frequencies missed the measured ones by 13% in the median and were mostly too high, most of all in the magnets Fe and FeSn, at 1.7 and 2.6 times the measured."}, "notes": ["BoltzTraP2 interpolated the bands from 630 irreducible k-points. The sums over the Fermi surface are at 300 K, without spin–orbit coupling. The plasma frequency is Drude's, unscreened. All electrons are taken to have one mean free path λ, which isn't calculated. Correlations that make electrons heavier are left out.", "These are the figures of the magnetic order that is given, and can change much with that order."], "caution": "The crystal's structure or ground state is in some doubt; see the notes after the results.", "values": {"plasma_frequency_eV": 2.34, "rms_fermi_velocity_1e5_m_per_s": 2.35, "resistivity_times_mean_free_path_1e-16_ohm_m2": 25.3, "lowest_plasma_frequency_eV": 1.35, "highest_plasma_frequency_eV": 2.71, "resistivity_times_mean_free_path_along_best_axis_1e-16_ohm_m2": 19.2, "resistivity_times_mean_free_path_along_worst_axis_1e-16_ohm_m2": 70.8, "spin_polarisation_of_current_percent": 12}, "structure": {"cell": {"a": 3.547, "c": 17.625}, "sites": [["W", "1a", 0, 0, 0], ["Ni", "1c", 0.5, 0.5, 0], ["Ni", "2e", 0, 0.5, 0.5], ["Ni", "2h", 0.5, 0.5, 0.201], ["Ni", "2h", 0.5, 0.5, 0.4003], ["Ni", "4i", 0, 0.5, 0.1005], ["Ni", "4i", 0, 0.5, 0.3018], ["Al", "2g", 0, 0, 0.2054], ["Al", "2g", 0, 0, 0.4009]], "relaxed_in": "r²SCAN", "starting_structure": "a calculated one from the Alexandria database"}, "ground_state": {"method": "r²SCAN", "program": "dft", "energy_above_hull_meV_per_atom": 1, "magnetic_order": "ferromagnetic", "kind_of_order_is_decided_in_this_method": false}, "notes_on_the_results": {"notes": ["The plasma frequency is 2.71 eV in the ab plane and 1.35 along c, with a root mean square of 2.34.", "The resistivity times λ is 19.2 × 10⁻¹⁶ Ω m² in the ab plane and 70.8 along c, with a harmonic mean of 25.3.", "The mean plasma frequency is 1.75 eV for the majority spin and 1.55 eV for the minority spin, which add in squares. In these sums the two spins have 0.10 and 0.32 states per eV and atom, with root-mean-square velocities of 3.58 and 1.79 × 10⁵ m/s. With one relaxation time, the current's spin polarisation is 12%, in favour of the majority spin.", "The remaining notes are on the crystal's structure and ground state.", "The magnetic order is undecided, since the lowest states are too close to rank with confidence. DFT often gives a metal weak moments that the real one lacks, so this one's may not be real."]}, "run_times": {"this_property": ["r²SCAN single point with band energies, 12 runs (20 atoms, 968 k-points, spin-polarised): from 76 s (bands at 45 k-points) to 2.9 min (bands at 210 k-points) on 16 vCPUs (Intel Xeon), summing to 22 min.", "BoltzTraP2, band interpolation and Boltzmann transport, 4 runs (20 atoms): from 8 s (32 bands, 630 irreducible k-points) to 10 s (32 bands, 255 irreducible k-points) on 4 vCPUs (AMD EPYC), summing to 36 s.", "Together these used 5.9 vCPU-hours."]}}